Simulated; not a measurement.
{"formula": "HoOCl", "space_group": "P4/nmm", "property": "Seebeck coefficient against doping and temperature", "of": {"carriers": "holes"}, "method": {"name": "Boltzmann equation at a constant relaxation time, on r²SCAN's bands with spin–orbit coupling", "program": "VASP 6.6.1 and BoltzTraP2 26.3.1", "known_error": "In our only tests with gaps over 1 eV in r²SCAN, on three oxides and TiCoSb, whose gaps reach 2.2 eV, it fell short of all 14 measured coefficients, typically by a third."}, "notes": ["The bands are VASP's, with its own PAW files, since our DFT code can't give spin–orbit coupling with the PAW files that we made to hold 4f in the core. So their gap without the coupling can differ from the ground state's.", "BoltzTraP2 interpolated the bands from 152 k-points that symmetry leaves distinct, and misses further points near the edges by about 1 meV.", "Each mass is that of one parabolic band with as many holes and the same conductivity or Seebeck coefficient.", "The values without an axis are for grains of all orientations side by side.", "While one sign of carrier conducts, the coefficient depends on how the relaxation time changes with energy, and not on its length. The second set of values has scattering in proportion to the density of states, which in doped crystals missed measurements by more, nearly always falling short, and sometimes had the wrong sign.", "Doping only moves the Fermi level in the static crystal's bands, which is crude at 10²¹ per cm³. Phonon drag and polarons are left out, and whether the crystal can be so doped or so heated isn't calculated.", "The remaining notes are on the crystal's structure and ground state.", "A real form can lie above another if it is made at high pressure or temperature. DFT can also misrank two forms, as r²SCAN puts rutile above anatase, and hcp Co above bcc.", "Ho is calculated as trivalent, with its 4f electrons held in the core, so their moment and levels are left out. Its PAW file is pslibrary's, regenerated with an added f projector that was set by agreement with VASP.", "The gap in r²SCAN is usually too narrow, but the 4f levels that are left out, above all Pr's and Tb's, can really lie inside a wide gap, and make the real one narrower still."], "caution": "Some of these results are doubtful; see the notes after them.", "values": {"net_doping_per_cm3": [1e+18, 1e+19, 1e+20, 1e+21], "seebeck_coefficient_microvolt_per_K": {"300 K": [602, 408, 238, 128], "600 K": [776, 578, 385, 213], "900 K": [846, 648, 451, 261]}, "seebeck_coefficient_with_scattering_by_density_of_states_microvolt_per_K": {"300 K": [468, 273, 106, 27], "600 K": [625, 428, 238, 99], "900 K": [723, 525, 330, 162]}, "seebeck_coefficient_by_axis_microvolt_per_K": {"a": {"300 K": [603, 408, 241, 133], "600 K": [780, 582, 388, 215], "900 K": [846, 648, 451, 260]}, "c": {"300 K": [600, 404, 228, 106], "600 K": [758, 561, 367, 200], "900 K": [848, 650, 453, 269]}}, "conductivity_over_relaxation_time_1e18_per_ohm_m_s": {"300 K": [0.017, 0.16, 1.5, 12], "600 K": [0.012, 0.12, 1.2, 11], "900 K": [0.01, 0.1, 1.0, 9.9]}, "conductivity_over_relaxation_time_by_axis_1e18_per_ohm_m_s": {"a": {"300 K": [0.02, 0.2, 1.8, 15], "600 K": [0.015, 0.15, 1.5, 14], "900 K": [0.013, 0.13, 1.3, 12]}, "c": {"300 K": [0.0095, 0.094, 0.89, 6.4], "600 K": [0.0063, 0.062, 0.61, 5.2], "900 K": [0.0051, 0.051, 0.51, 4.8]}}, "fermi_level_below_the_valence_band_top_eV": {"300 K": [-0.1, -0.04, 0.02, 0.12], "600 K": [-0.3, -0.18, -0.06, 0.08], "900 K": [-0.53, -0.35, -0.17, 0.02]}, "conductivity_mass_in_electron_masses": {"300 K": [1.7, 1.7, 1.9, 2.3], "600 K": [2.3, 2.3, 2.4, 2.6], "900 K": [2.7, 2.7, 2.7, 2.8]}, "seebeck_mass_in_electron_masses": {"300 K": [2.3, 2.4, 2.9, 4.9], "600 K": [4.5, 4.5, 4.6, 5.4], "900 K": [5.1, 5.1, 5.2, 5.4]}, "highest_power_factor_over_relaxation_time_1e10_W_per_m_K2_s": {"300 K": 20, "600 K": 50, "900 K": 68}, "doping_at_that_power_factor_per_cm3": {"300 K": 1e+21, "600 K": 1e+21, "900 K": 1e+21}, "seebeck_coefficient_at_that_power_factor_microvolt_per_K": {"300 K": 128, "600 K": 213, "900 K": 261}, "gap_of_these_bands_eV": 5.68}, "structure": {"origin_choice": 2, "cell": {"a": 3.851, "c": 6.69}, "sites": [["Ho", "2c", 0.25, 0.25, 0.1661], ["O", "2a", 0.75, 0.25, 0], ["Cl", "2c", 0.25, 0.25, 0.6309]], "relaxed_in": "r²SCAN", "starting_structure": "a measured one from the Crystallography Open Database"}, "ground_state": {"method": "r²SCAN", "program": "our DFT code", "energy_above_hull_meV_per_atom": 24, "magnetic_order_without_4f_moments": "none"}, "notes_on_the_results": {"notes": ["The bands have a gap of 5.68 eV, against a gap of 5.75 eV without spin–orbit coupling. The 4f electrons of Ho are held in the core. That leaves out their moments, which would scatter the carriers, and their levels, which may lie in the gap and trap them.", "Within 0.3 eV of their top, the valence bands have maxima at Γ (one valley), at Γ (one valley, 0.11 eV lower) and at a point near k = (0.25, 0, 0.5) (4 valleys, 0.25 eV lower). Here k is in the reciprocal axes of the conventional cell. Valleys with a barrier of under 15 meV between them count as one.", "The highest power factor is sought among the dopings of 10¹⁷ to 10²¹ per cm³ that give the coefficient the carriers' own sign, and leave the Fermi level within 0.5 eV of the gap. At 300, 600 and 900 K it is still rising at one of those limits.", "The remaining notes are on the crystal's structure and ground state.", "The crystal lies 24 meV per atom above another structure of this formula, one built by analogy with a form of DyOCl, in space group R-3m."]}, "run_times": {"this_property": ["VASP, r²SCAN single point, 2 runs (6 atoms): 21 s (75 k-points, light settings) and 49 s (192 k-points) on 4 vCPUs (AMD EPYC).", "VASP, r²SCAN single point with band energies (6 atoms, 100 k-points, bands at 81 k-points): 94 s on 4 vCPUs (AMD EPYC).", "VASP, r²SCAN+SOC single point with band energies, 3 runs (6 atoms, 100 k-points): from 5.2 min (bands at 25 k-points) to 18 min (bands at 105 k-points) on 4 vCPUs (AMD EPYC), summing to 31 min.", "BoltzTraP2, band interpolation and Boltzmann transport (6 atoms, 9 bands, 152 irreducible k-points): 6 s on 4 vCPUs (Intel Xeon).", "BoltzTraP2, band interpolation and search for valleys (6 atoms, 9 bands, 152 irreducible k-points): 3 s on 4 vCPUs (Intel Xeon).", "Together these used 2.3 vCPU-hours."]}}